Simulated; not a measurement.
{"formula": "Rh2MnGe", "space_group": "Fm-3m", "property": "relaxed structure and ground state", "method": {"name": "r²SCAN+D4", "program": "dft", "in_general": "The crystal is relaxed with density functional theory in a plane-wave PAW code, using r²SCAN+D4, with spin. That is r²SCAN, a meta-GGA functional, with the D4 correction for dispersion forces. DFT starts from a learned potential's guess (PET-MAD or PET-OMat) where that lies near the starting structure, and from the starting structure too where the guess goes far. A few collinear magnetic orders are tried wherever a moment survives, and the relaxation keeps the starting symmetry unless such an order lowers it. All this is at 0 K, for perfectly ordered crystals, without zero-point energy, spin–orbit coupling or a Hubbard U. D4 adds an attraction between pairs of atoms, whose strength goes by their elements, their numbers of neighbours and their estimated charges, and a term for triples. For many elements the pairs' strength can change abruptly with the number of neighbours, which put steps of up to 40 meV per atom in the energies of their measured crystals as we scaled the cells. Such steps turned up with Be, Na, Mg, K, Ca, Cr, Mn, Fe, Co, Ni, Rb, Sr, Tc, Ru, Pd, In, Sn, Cs, Ba, Eu, Re, Os, Tl and Pb, though seldom with some of them. Smaller ones, of up to about 7 meV per atom, also turned up with some of the other elements, most often Mo and W.", "caveats": ["In our tests, without D4, r²SCAN made most magnetic metals' net moments too large, a few by over half. A weak moment can be several times too large, and even a large one may not be real."]}, "notes": ["In our tests, without D4, r²SCAN made most magnetic metals' net moments too large, a few by over half. A weak moment can be several times too large, and even a large one may not be real.", "The dispersion term of r²SCAN+D4 can change abruptly with an atom's number of neighbours. As we scaled measured crystals' cells, this put steps of up to 36 meV per atom in the energies of some with Mn. We didn't check this crystal or its elements' references for such a step. One could make its cell and energy wrong."], "values": {"volume_Å3_per_atom": 13.62, "density_g_per_cm3": 10.16, "formation_energy_eV_per_atom": -0.595, "band_gap_eV": 0.0, "magnetic_order": "ferromagnetic", "net_spin_moment_μB_per_formula_unit": 5.01, "largest_atomic_spin_moment_μB": 3.86}, "structure": {"cell": {"a": 6.017}, "sites": [["Rh", "8c", 0.25, 0.25, 0.25], ["Mn", "4a", 0, 0, 0], ["Ge", "4b", 0.5, 0.5, 0.5]], "relaxed_in": "r²SCAN+D4", "starting_structure": "a calculated one from the Materials Project", "before_relaxation": {"space_group": "Fm-3m", "cell": {"a": 6.041}, "sites": [["Rh", "8c", 0.25, 0.25, 0.25], ["Mn", "4a", 0, 0, 0], ["Ge", "4b", 0.5, 0.5, 0.5]]}}, "notes_on_the_results": {"notes": ["Relaxed Rh₂MnGe: space group Fm-3m, 4 atoms in the primitive cell, 13.62 Å³ per atom, 10.16 g/cm³", "Neighbours: Rh has 4 Ge at 2.61 Å, 4 Mn at 2.61 Å and 6 Rh at 3.01 Å. Mn has 8 Rh at 2.61 Å and 6 Ge at 3.01 Å. Ge has 8 Rh at 2.61 Å and 6 Mn at 3.01 Å.", "Formation energy: −0.595 eV per atom, from fcc Rh (space group Fm-3m), antiferromagnetic δ-Mn (space group Im-3m, not its usual form) and Ge (space group Fd-3m).", "Magnetism: ferromagnetic, with a net moment of 5.01 μB per formula unit (μ₀M = 1.072 T). The moments within atomic spheres, whose radii are about 0.4 of each atom's shortest bond and so grow with it, are Rh 0.55, Mn 3.86 μB.", "This is the lowest state found from six collinear starts. On the structure relaxed from parallel spins, rougher runs with fewer k-points give the states these energies in meV per Mn, by the share of Mn–Mn pairs that are opposed: parallel, 0; 1/4 at 4.25 Å and half at 6.02 Å, +101; 2/3 at 4.25 Å and 1/3 at 6.02 Å, +132; half at 4.25 Å and all at 6.02 Å, +139. With each relaxed and with the full k-points, the best other state of this shape lies 152 meV per Mn higher. One opposed order ends in a cell of another shape, which differs from this one by a strain of up to 9%, and lies 58 meV per Mn above this state. That isn't a coupling of the spins, and isn't counted as one. An order that turns over less often, as with two layers up and two down, or unevenly, as with one spin in four, lies closer to parallel spins, at +101 meV per Mn in the rougher runs, but isn't counted as the best other state. At least one more order whose period is longer than the shortest in its direction lies closer too, and isn't counted either. The list leaves out further states, from +150 up.", "Band gap (r²SCAN+D4): none, so it is a metal. The density of states at the Fermi level, averaged over about 0.1 eV, is 0.28 per eV per atom. Its spin polarisation is 82%, in favour of the majority spin."]}, "run_times": {"this_calculation": ["r²SCAN+D4 single point, 8 runs (spin-polarised): from 8 s (4 atoms, 6×6×6 k-mesh) to 32 s (8 atoms, 810 k-points) on 4 vCPUs (Intel Xeon), summing to 2.5 min.", "r²SCAN+D4 relaxation (4 atoms, 9×9×9 k-mesh, spin-polarised, 5 steps): 15 s on 4 vCPUs (Intel Xeon).", "r²SCAN+D4 relaxation, 4 runs (spin-polarised): from 6 s (4 atoms, 16×16×16 k-mesh, 4 steps) to 13 s (8 atoms, 384 k-points, 5 steps) on 16 vCPUs (AMD EPYC), summing to 41 s.", "r²SCAN+D4 single point (4 atoms, 8×8×8 k-mesh, spin-polarised, light settings): 10 s on 4 vCPUs (Intel Xeon).", "r²SCAN+D4 single point with band energies (4 atoms, 16×16×16 k-mesh, bands at 145 k-points, spin-polarised): 19 s on 4 vCPUs (Intel Xeon).", "Together these used 24 vCPU-minutes."]}}